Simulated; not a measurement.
{"series": "Capture at the levels of Pt_Si–Sn_Si in silicon", "what_changes": "the charge", "about": "These values are gathered from the members' own records, and the series may have further members that aren't given here. A pair of members is compared in the methods that have both. The methods disagree on it if two put it in opposite orders, each by more than any stated margin, and it's otherwise too close to tell if one is within that margin. Signs are counted likewise. A percentage is null where the mean size is within the margin. Agreement between methods doesn't show that they're right.", "quantities": [{"quantity": "the level above the valence band, in eV", "methods_and_checks": ["DFT, in supercells of 120 to 224 sites, with the screened hybrid HSE06, r²SCAN with 1/ε∞ of exact exchange (DD-r²SCAN), the middle-range hybrid HISS and plain r²SCAN. Each has its own band edges and its own curves, along the line between the two charges' minima. A small v is a vacancy. HSE06's levels passed their lab check, missing 55 measured ones, mostly in Si, Ge and GaN, by 0.13 eV on average (10% of the gap), while HISS's and r²SCAN's failed it. HSE06's differences within a host missed by 0.14 eV, nearly their own mean size, its only three in oxides were about 0.4 eV too shallow, and no gate oxide or silicon nitride was checked."], "members": [{"member": "(+2/+1)", "note": "It's outside the gap in r²SCAN.", "HSE06": 0.04, "DD-r²SCAN": 0.04, "HISS": 0.09, "r²SCAN": -0.06}, {"member": "(+1/0)", "note": "Its own record has further notes.", "HSE06": 0.34, "DD-r²SCAN": 0.37, "HISS": 0.46}, {"member": "(0/-1)", "note": "Its own record has further notes.", "HSE06": 0.99, "DD-r²SCAN": 0.95, "HISS": 1.15, "r²SCAN": 0.77}]}, {"quantity": "the mean of the two charges' relaxation energies, in eV", "methods_and_checks": ["DFT, in supercells of 120 to 224 sites, with the screened hybrid HSE06, r²SCAN with 1/ε∞ of exact exchange (DD-r²SCAN), the middle-range hybrid HISS and plain r²SCAN. Each has its own band edges and its own curves, along the line between the two charges' minima. A small v is a vacancy. These missed their lab check: 20 in HSE06, mostly in GaN, were too large by 0.17 eV on average (53% of their mean), as an offset and not a factor, though changes within a host were good to 28%."], "members": [{"member": "(+2/+1)", "note": "r²SCAN's rests on an extended curve.", "HSE06": 0.14, "DD-r²SCAN": 0.12, "HISS": 0.16, "r²SCAN": 0.1}, {"member": "(+1/0)", "note": "Its own record has further notes.", "HSE06": 0.15, "DD-r²SCAN": 0.15, "HISS": 0.17, "r²SCAN": 0.13}, {"member": "(0/-1)", "note": "Its own record has further notes.", "HISS": 0.13, "r²SCAN": 0.09}]}, {"quantity": "the classical barrier to capturing an electron, in eV, where the level is in the gap and the curves give one under 2.5", "methods_and_checks": ["DFT, in supercells of 120 to 224 sites, with the screened hybrid HSE06, r²SCAN with 1/ε∞ of exact exchange (DD-r²SCAN), the middle-range hybrid HISS and plain r²SCAN. Each has its own band edges and its own curves, along the line between the two charges' minima. A small v is a vacancy. These missed their lab check: half of 16 in HSE06 were 0.12 to 2.3 eV where the measured activation energy is under 0.09, so a high one doesn't show that the real capture is slow."], "members": [{"member": "(+2/+1)", "note": "HSE06's, DD-r²SCAN's and HISS's rest on an extended curve."}, {"member": "(+1/0)", "note": "Its own record has further notes. HSE06's is not found, as too few points count."}, {"member": "(0/-1)", "note": "Its own record has further notes. HSE06's, DD-r²SCAN's and HISS's rest on an extended curve.", "HSE06": 0.0, "DD-r²SCAN": 0.02, "HISS": 0.05, "r²SCAN": 0.02}]}, {"quantity": "the classical barrier to capturing a hole, in eV, where the level is in the gap and the curves give one under 2.5", "methods_and_checks": ["DFT, in supercells of 120 to 224 sites, with the screened hybrid HSE06, r²SCAN with 1/ε∞ of exact exchange (DD-r²SCAN), the middle-range hybrid HISS and plain r²SCAN. Each has its own band edges and its own curves, along the line between the two charges' minima. A small v is a vacancy. These missed their lab check: half of 16 in HSE06 were 0.12 to 2.3 eV where the measured activation energy is under 0.09, so a high one doesn't show that the real capture is slow."], "members": [{"member": "(+2/+1)", "HSE06": 0.02, "DD-r²SCAN": 0.01, "HISS": 0.01}, {"member": "(+1/0)", "note": "Its own record has further notes. HSE06's, DD-r²SCAN's, HISS's and r²SCAN's rest on an extended curve.", "HSE06": 0.08, "r²SCAN": 0.03}, {"member": "(0/-1)", "note": "Its own record has further notes. HSE06's is not found, as too few points count."}]}]}